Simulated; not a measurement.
{"formula": "CeNiC2", "space_group": "Amm2", "property": "orbital make-up of the electronic states", "method": {"name": "r²SCAN, with Löwdin's projections of the states", "program": "our DFT code", "known_error": "In our tests on 61 crystals, our DFT code and VASP agreed within 0.05 eV on a centre and 1 point on a share nine times in ten, but another choice of orbitals often changes a share by 10 to 60% of itself, and typically moves a centre by 0.1 eV, or by 0.3 for an early metal's d and 0.7 for a metal's p."}, "notes": ["Our DFT code projects the states on free atoms' orbitals, made orthogonal by Löwdin's method, and our own script averages over energy, so counts and shares are approximate.", "A shell's centre is the mean energy of the middle 80% of its filled states, over all its element's atoms, and its marks are the means around their 10% and 90% points. Its count includes its share of the bonds, so a formally empty shell has one too.", "Energies are from the Fermi level, and states are counted down to −12 eV, or −17 for Ce 5d and C 2p. A shell may have gaps between its marks, so its centre is a mean and needn't be a level. Weight in a distant band can pull a mark far out, and the centre too.", "Densities of states are of both spins, and are converged to about 5%, except beside narrow peaks and in dips. Those at the Fermi level are averaged over about 0.1 eV, so beside a steep edge they take in its tail.", "The rest of the states lies in shells that aren't named, such as most elements' outer s, or in no orbital, as between the atoms. Most metals' empty p shells aren't projected on, so their neighbours' counts and shares take in part of that weight.", "The d shell of Ce is wide enough to take in part of the neighbours' states, so its weight in the filled states and at the Fermi level can be too high.", "These states are calculated without spin–orbit coupling, which would split Ce 4f.", "The remaining notes are on the crystal's structure and ground state.", "r²SCAN leaves the 4f electron of trivalent Ce at the Fermi level, which can make an insulator a metal. A partly filled 4f shell has several states in r²SCAN, and a calculation can end in one that is up to 0.1 eV per atom above the lowest.", "r²SCAN can give a metal moments that are too large, or that the real one lacks, and can choose the wrong order."], "caution": "The crystal's structure or ground state is in some doubt; see the notes after the results.", "values": {"filled_shells": {"Ce 5d": {"electrons_per_atom": 2.1, "centre_eV": -3.6, "lower_mark_eV": -9.5, "upper_mark_eV": -0.4}, "Ce 4f": {"electrons_per_atom": 1.1, "centre_eV": -0.8, "lower_mark_eV": -3.3, "upper_mark_eV": -0.2}, "Ni 3d": {"electrons_per_atom": 8.6, "centre_eV": -2.8, "lower_mark_eV": -5.2, "upper_mark_eV": -1.6}, "C 2p": {"electrons_per_atom": 3.2, "centre_eV": -5.26, "lower_mark_eV": -9.9, "upper_mark_eV": -1.8}}, "states_at_the_fermi_level_per_eV_per_atom": 0.45, "mean_states_per_eV_per_atom_in_ranges_from_the_fermi_level": {"−1.5 to 0 eV": 0.43, "−0.3 to 0 eV": 0.44, "0 to 0.3 eV": 0.71, "0 to 1.5 eV": 2.2}, "shares_at_the_fermi_level_percent": {"Ce 5d": 34, "Ce 4f": 28, "Ni 3d": 19, "C 2p": 14, "the rest": 6}, "states_at_the_fermi_level_per_eV_per_atom_of_its_element": {"Ce 5d": 0.62, "Ce 4f": 0.5, "Ni 3d": 0.35, "C 2p": 0.12}}, "structure": {"cell": {"a": 3.87, "b": 4.506, "c": 6.047}, "sites": [["Ce", "2a", 0, 0, 0], ["Ni", "2b", 0.5, 0, 0.3943], ["C", "4e", 0.5, 0.1524, 0.7036]], "relaxed_in": "r²SCAN", "starting_structure": "a calculated one from the Materials Project"}, "ground_state": {"method": "r²SCAN", "program": "our DFT code", "energy_above_hull_meV_per_atom": 0, "magnetic_order": "antiferromagnetic", "kind_of_order_is_decided_in_this_method": false}, "notes_on_the_results": {"notes": ["Within 1.5 eV of the Fermi level the density of states, per eV and atom and averaged over about 0.1 eV, is highest (4.51) at +1.20 eV. It stays above half of that from +0.88 to +1.43 eV. Within 1.5 eV of the Fermi level it is lowest (0.063) at −1.05 eV.", "The remaining notes are on the crystal's structure and ground state.", "Learned potentials relaxed some other structures of this formula and put them higher, and DFT didn't calculate them, so one may still be lower.", "The magnetic order is undecided, since the states that were compared may fill their orbitals differently."]}, "run_times": {"this_property": ["Our DFT code, r²SCAN single point with density of states (8 atoms, 10×10×10 k-mesh, 18×18×18 k-mesh for the density of states, spin-polarised): 48 s on 16 vCPUs (AMD EPYC)."]}}